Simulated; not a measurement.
{"formula": "LaAgOS", "space_group": "Pcca", "property": "relaxed structure and formation energy", "method": {"name": "r²SCAN", "program": "dft", "known_error": "On compounds other than oxides and halides in our tests, it missed measured formation enthalpies by 0.06 eV per atom and volumes by 1.6% on average. Its competing phases and elements may have used any of our builds. Put on one zero, their energies agreed within 0.13 meV per atom in nine of ten, but about one magnetic run in fifty ended in another state."}, "notes": ["The hull is built from a list of measured and predicted phases of these elements, in the same method. Most of those were relaxed by a learned potential and then loosely by DFT, which in a few left the potential's cell as it was.", "In our tests the cohesive energies of 22 transition metals missed by 0.4 eV per atom on average, and a compound carries its elements' errors in proportion.", "r²SCAN puts Cu's and Ag's filled d levels too high, so such a compound's gap is typically 0.6 to 1.1 eV too narrow, and can close."], "values": {"formation_energy_eV_per_atom": -2.227, "energy_above_hull_meV_per_atom": 0, "cohesive_energy_eV_per_atom": 5.38, "band_gap_eV": 2.74, "gap_is_direct": false, "least_direct_gap_eV": 2.87, "density_g_per_cm3": 6.33, "volume_Å3_per_atom": 19.33, "magnetic_order": "none", "dimensions_of_bonding": 3, "is_polar": false, "nearest_neighbours_Å": {"La–O": 2.37, "Ag–S": 2.46}, "neighbours": {"Ag": "4 S (2 at 2.46 and 2 at 3.27 Å, the nearest two 150° apart) and 6 Ag (2 at 2.88, 2 at 3.12 and 2 at 3.28 Å)", "La": "4 O (2 at 2.37 and 2 at 2.38 Å) and 4 S (2 at 3.25 and 2 at 3.28 Å)", "O": "4 La (2 at 2.37 and 2 at 2.38 Å)", "S": "4 Ag (2 at 2.46 and 2 at 3.27 Å, the nearest two 79° apart) and 4 La (2 at 3.25 and 2 at 3.28 Å)"}, "shortest_distances_of_other_pairs_Å": {"La–La": 3.78, "Ag–La": 3.8}, "lowest_mixture_of_other_formulas": [{"formula": "La2O2S", "space_group": "P-3m1", "share_of_atoms": 0.625, "formation_energy_eV_per_atom": -3.46, "structure_is_from": "the Materials Project"}, {"formula": "Ag2S", "space_group": "Cmcm", "share_of_atoms": 0.375, "formation_energy_eV_per_atom": -0.125, "structure_is_from": "the Materials Project"}], "energy_above_that_mixture_meV_per_atom": -18}, "measured": ["Measured on LaOAgS (P4/nmm): density 6.3 g/cm³ (directly measured, not from X-ray cell, measured density).", "Measured on LaAgSO (P4/nmm): volume 18.53 Å³/atom (diffraction).", "Measured on LaAgSO (P4/nmm): volume 18.74 Å³/atom (diffraction)."], "structure": {"cell": {"a": 5.706, "b": 9.423, "c": 5.753}, "sites": [["Ag", "4d", 0.25, 0, 0.141], ["La", "4c", 0, 0.3684, 0.25], ["O", "4e", 0.25, 0.5, 0.0009], ["S", "4c", 0, 0.7978, 0.25]], "relaxed_in": "r²SCAN", "before_relaxation": {"source": "a calculated one from the Open Quantum Materials Database", "space_group": "P2_1", "cell": {"a": 5.906, "b": 5.906, "c": 11.22, "beta": 92.28}, "sites": [["Ag", "2a", 0.0009, 0, 0.1958], ["Ag", "2a", 0.3044, 0.2531, 0.0032], ["La", "2a", 0.008, 0.9789, 0.6062], ["La", "2a", 0.4938, 0.9773, 0.3946], ["O", "2a", 0.2483, 0.2265, 0.5006], ["O", "2a", 0.2503, 0.7269, 0.5], ["S", "2a", 0.2823, 0.2195, 0.7939], ["S", "2a", 0.2874, 0.2834, 0.2118]]}}, "notes_on_the_results": {"notes": ["DFT reaches this structure both by itself and after a learned potential has taken the relaxation's first steps. No distortion of lower symmetry was looked for, except any that an order of spins or orbitals brings, so the crystal may be unstable against one.", "The crystal's relaxation began in space group P2_1 with 16 atoms in the primitive cell, and ended within 0.03 Å of the higher symmetry of space group Pcca.", "Through its 4 S, Ag shares edges with 4 Ag and 4 La, and corners with 4 Ag (Ag–S–Ag 79 to 109°) and 8 La. Through its 4 O and 4 S, La shares faces with 4 La, edges with 4 Ag and 4 La, and corners with 8 Ag and 4 La.", "The formation energy is relative to fcc Ag, double hcp La, O₂ molecules and orthorhombic S₈.", "Another structure of this formula, a measured one (COD 1509432) in space group P4/nmm, lies 1 meV per atom above the crystal, which counts as a tie, and its volume is about 3% smaller.", "No moments survive from a start with parallel spins.", "The band gap is indirect, from the zone-boundary point k = (0, 0.5, 0) to a point near k = (0.27, 0, 0). The least direct gap lies at the zone-boundary point k = (0, 0.5, 0). Here k is in the reciprocal axes of the conventional cell."]}, "run_times": {"relaxation_and_ground_state": ["The learned potential PET-MAD, first guess at the structure, which DFT may not use (16 atoms): 21 s on 4 vCPUs (AMD EPYC).", "r²SCAN single point, 2 runs (16 atoms, spin-polarised): 30 s (36 k-points) and 91 s (24 k-points) on 4 vCPUs (Intel Xeon).", "r²SCAN relaxation, 4 runs (16 atoms): from 7 s (36 k-points, 4 steps) to 16 s (36 k-points, 8 steps) on 16 vCPUs, summing to 50 s.", "r²SCAN relaxation, 2 runs (16 atoms): 16 s (24 k-points, 2 steps) and 2.5 min (18 k-points, 20 steps) on 4 vCPUs (Intel Xeon).", "r²SCAN single point with band energies (16 atoms, 36 k-points, bands at 85 k-points): 12 s on 16 vCPUs (AMD EPYC).", "r²SCAN single point with band energies, 2 runs (16 atoms, 36 k-points): 16 s (bands at 15 k-points) and 21 s (bands at 27 k-points) on 4 vCPUs (Intel Xeon).", "Together these used 39 vCPU-minutes."]}}